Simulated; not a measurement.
{"material": "amorphous SiO₂/largely crystalline HfO₂ with an oxide layer of B, at 3.6×10¹⁴ cations/cm²", "family": "thinner and thicker dipole layers between amorphous silica and largely crystalline hafnia", "design": {"dopant": "B", "codopant": null, "share": 50, "cations": 4}, "added_cations_1e14_per_cm2": {"B": 3.63}, "method": "Learned potentials made this structure. NEP89 quenched the two films, and PET-MAD relaxed them, and then, with every mass set to 25 u, melted the middle of the stack at 5000 K, held it at 3200 K for 4.5 ps, cooled it to 1400 K in 9 ps and then to 100 K, and relaxed it. r²SCAN at 500 eV (PAW, Γ point, dipole correction) then relaxed it for up to 12 steps, towards 0.12 eV/Å. Atoms tagged 0 stayed where the potentials put them, and those tagged 2 moved as one body. The undoped stacks' and crystalline oxides' values were calculated beforehand in the DFT code, with the same PAW files. A threshold shift is the vacuum step of a blank, which is the same stack with a layer of HfO₂, less this stack's. The blank's layer has as many cations as this one. What HSE06 adds to the blank is taken from a blank with eight. No cell was tested for whether bonds still join the silica to the hafnia.", "check_against_measurements": "At this dose the method failed its check. With La, Al and Y, mean shifts from the blank were 0.165 V off, where predicting no shift gives 0.166, though the three came out in the measured order. From the stack with no layer, which wasn't the check's zero, they were 0.05 V off. The measured values were interpolated or scaled from other doses, and the other elements and quantities are unchecked at this one. No measured shift was compared for B.", "limits": "There is no silicon channel, gate metal or fixed charge, and the layer was put at the interface by hand. The potentials have no explicit long-range electrostatics. PET-MAD's energies favour large dipoles more than r²SCAN's do, so it probably exaggerates differences between layers. The slab's free faces can set its gap. The melt's height is fixed by an assumed volume for each oxide, which the added thickness mostly repeats.", "note": "This is one small glass. Its step scatters from glass to glass by 0.6 to 1.2 V, depending on the layer, so only the mean of many is a prediction. A state's shares are as the DFT code divides it among the atoms, and another division would give other shares.", "zero_of_the_shifts": "The blank only adds HfO₂ to HfO₂, which should shift nothing, yet its vacuum step lies 0.21 ± 0.05 V from that of the stack with no layer, for an unknown cause. So the zero of these shifts is unsure by about that much, and those from the blank were mostly more negative than the measured ones. This layer's mean shift is negative from the blank and positive from the stack with no layer, so the calculation doesn't show which way it moves a threshold.", "threshold_shift_of_all_cells_V": {"mean": -0.098, "standard_error": 0.08, "cells": 127, "mean_from_the_stack_with_no_layer": 0.111}, "r2SCAN": {"vacuum_step_hafnia_less_silica_eV": -2.524, "slab_gap_eV": 3.745, "highest_filled_state_shares": {"O": 0.93, "Si": 0.02, "Hf": 0.04, "B": 0.01}, "lowest_empty_state_shares": {"O": 0.39, "Si": 0.0, "Hf": 0.61, "B": 0.0}, "threshold_shift_V": 0.909, "largest_force_left_eV_per_angstrom": 0.109, "dopants": {"B": {"effective_coordination_number": 2.95, "oxygen_bond_angstrom": 1.365, "share_of_its_oxygens_on_Si": 0.5, "share_of_its_oxygens_on_Hf": 0.58}}, "Si_O_Si_bridges": 43, "oxygens_on_one_Si": 10, "O_O_bonds": 0}, "structure_from_the_learned_potentials": {"cell_angstrom": [10.5, 10.5, 28.0], "elements": "O O Si O O O O Si O O O Si O O O Si O Si Si O O O O O O O Si O Si Si O O O Si O O Si O Si O Si O O O O Si O O Si O Si O O O O Si O O Si O O Si Si O O Si Si O Si Si O O O O Hf O O O O O O O O O Hf Hf O Hf Hf O O Hf O Hf O O O Hf O Hf Hf O O O O O O Hf Hf O O O Hf Hf O O Hf O Hf O O Hf O O O Hf O O O O Hf Hf O Hf O O O Hf O O O O Hf Hf O O B O O O B B O B", "tags": "1000100110000110010010110010011010101111100110011111001110000100111100112212111222122212111221121121212122212211121212112222122111122211211121211111111111", "positions_angstrom": [[6.165, 9.209, 10.127], [10.329, 9.98, 5.709], [3.38, 1.358, 6.412], [6.757, 5.049, 8.606], [0.7, 9.386, 10.294], [6.169, 8.656, 5.908], [4.841, 9.188, 8.091], [5.148, 8.461, 13.914], [5.143, 3.327, 12.706], [3.032, 5.545, 5.483], [8.821, 7.913, 5.784], [7.364, 7.682, 6.452], [7.902, 3.769, 6.637], [7.655, 7.379, 10.708], [3.527, 2.104, 10.704], [0.332, 0.782, 6.527], [10.494, 8.426, 7.817], [4.367, 2.091, 9.324], [10.331, 9.633, 8.906], [9.469, 2.91, 8.633], [10.034, 3.34, 11.404], [4.723, 3.605, 9.233], [5.769, 5.61, 10.967], [5.565, 1.012, 9.382], [10.488, 4.592, 6.928], [1.016, 7.548, 5.518], [0.101, 3.098, 9.883], [3.54, 8.05, 6.146], [9.413, 3.357, 7.072], [6.569, 6.779, 11.789], [1.388, 8.05, 15.121], [0.295, 0.471, 8.13], [1.12, 1.816, 10.022], [10.304, 8.426, 6.187], [5.455, 7.762, 12.475], [1.853, 0.997, 6.091], [0.923, 9.627, 11.916], [7.452, 6.32, 13.073], [6.886, 0.401, 13.951], [9.175, 6.966, 15.168], [2.409, 0.974, 10.65], [9.912, 2.078, 6.205], [6.963, 6.157, 6.148], [6.796, 3.23, 10.681], [0.888, 4.468, 9.396], [3.625, 4.202, 6.25], [1.872, 6.428, 7.649], [3.548, 8.173, 14.329], [7.522, 8.505, 9.541], [3.38, 10.2, 10.025], [6.002, 4.403, 9.888], [1.921, 0.394, 12.053], [3.558, 1.579, 8.019], [3.666, 2.724, 5.56], [6.894, 1.335, 12.627], [4.927, 10.014, 9.464], [5.487, 10.054, 13.884], [4.324, 0.111, 5.945], [2.386, 6.914, 6.165], [5.187, 4.408, 6.617], [7.48, 7.823, 8.051], [8.956, 6.65, 13.586], [4.714, 9.126, 6.489], [2.556, 3.998, 7.473], [10.054, 10.207, 12.59], [9.51, 3.833, 12.889], [6.666, 2.9, 12.272], [7.118, 1.25, 15.327], [6.7, 4.818, 6.994], [1.29, 4.928, 7.885], [7.911, 3.678, 12.933], [8.773, 9.562, 9.442], [6.389, 5.635, 22.452], [1.139, 8.389, 20.692], [4.778, 5.617, 18.359], [1.131, 5.662, 20.5], [6.009, 7.862, 15.142], [9.733, 1.591, 17.71], [8.246, 3.881, 16.764], [4.643, 8.391, 20.68], [4.642, 0.416, 20.495], [6.39, 0.385, 22.448], [8.066, 9.769, 13.812], [2.887, 5.637, 22.446], [9.892, 9.509, 20.989], [8.138, 1.672, 22.085], [2.852, 4.881, 18.83], [8.138, 6.921, 22.082], [3.058, 3.103, 16.474], [4.592, 1.786, 16.573], [1.129, 4.246, 16.757], [4.639, 1.674, 22.079], [4.638, 3.14, 20.689], [4.62, 0.641, 18.249], [6.401, 4.343, 18.906], [9.889, 8.074, 22.517], [9.885, 5.413, 13.096], [8.185, 0.212, 18.338], [6.387, 8.076, 22.504], [8.152, 5.256, 18.339], [4.639, 6.926, 22.073], [9.964, 9.795, 18.936], [6.387, 2.826, 22.513], [6.596, 1.53, 18.148], [1.135, 3.137, 20.689], [9.886, 5.632, 22.452], [8.145, 8.386, 20.692], [2.863, 8.676, 16.709], [9.884, 4.256, 20.982], [9.886, 2.824, 22.51], [4.631, 4.256, 16.984], [9.943, 4.371, 18.903], [10.068, 8.071, 16.539], [2.886, 4.257, 20.982], [9.574, 6.657, 17.854], [2.892, 8.076, 22.503], [6.252, 8.35, 17.031], [9.892, 0.384, 22.461], [10.09, 3.05, 16.233], [4.233, 7.287, 17.391], [2.887, 2.825, 22.509], [2.892, 9.508, 20.978], [8.145, 0.41, 20.504], [4.64, 5.661, 20.496], [1.688, 8.445, 12.742], [1.137, 1.672, 22.081], [2.894, 0.384, 22.446], [9.402, 8.03, 12.846], [1.398, 7.418, 17.55], [6.685, 6.641, 17.953], [6.391, 2.798, 16.448], [6.389, 4.257, 20.983], [8.136, 3.133, 20.689], [1.136, 6.923, 22.081], [2.739, 1.837, 18.283], [2.704, 10.386, 15.429], [8.136, 5.66, 20.5], [1.014, 5.612, 18.35], [3.549, 3.429, 14.57], [4.728, 9.69, 16.9], [1.135, 0.414, 20.5], [2.746, 9.768, 18.622], [6.396, 9.509, 20.978], [1.055, 0.646, 18.43], [1.283, 1.729, 16.006], [5.898, 3.74, 14.829], [1.577, 0.385, 15.859], [10.019, 3.094, 14.266], [6.417, 9.6, 18.843], [0.783, 9.999, 16.676], [4.813, 3.523, 14.033], [9.127, 9.343, 13.083], [8.255, 9.167, 16.938], [2.164, 8.242, 14.01]]}, "structure_after_r2SCAN": {"cell_angstrom": [10.5, 10.5, 28.0], "elements": "O O Si O O O O Si O O O Si O O O Si O Si Si O O O O O O O Si O Si Si O O O Si O O Si O Si O Si O O O O Si O O Si O Si O O O O Si O O Si O O Si Si O O Si Si O Si Si O O O O Hf O O O O O O O O O Hf Hf O Hf Hf O O Hf O Hf O O O Hf O Hf Hf O O O O O O Hf Hf O O O Hf Hf O O Hf O Hf O O Hf O O O Hf O O O O Hf Hf O Hf O O O Hf O O O O Hf Hf O O B O O O B B O B", "tags": "1000100110000110010010110010011010101111100110011111001110000100111100112212111222122212111221121121212122212211121212112222122111122211211121211111111111", "positions_angstrom": [[6.204, 9.219, 10.112], [10.329, 9.98, 5.709], [3.38, 1.358, 6.412], [6.757, 5.049, 8.606], [0.734, 9.362, 10.238], [6.169, 8.656, 5.908], [4.841, 9.188, 8.091], [5.165, 8.272, 13.686], [5.103, 3.162, 12.428], [3.032, 5.545, 5.483], [8.821, 7.913, 5.784], [7.364, 7.682, 6.452], [7.902, 3.769, 6.637], [7.719, 7.336, 10.628], [3.514, 2.082, 10.691], [0.332, 0.782, 6.527], [10.494, 8.426, 7.817], [4.359, 2.089, 9.317], [10.331, 9.633, 8.906], [9.469, 2.91, 8.633], [9.963, 3.191, 11.304], [4.723, 3.605, 9.233], [5.804, 5.507, 10.926], [5.559, 1.012, 9.38], [10.488, 4.592, 6.928], [1.016, 7.548, 5.518], [0.122, 3.048, 9.83], [3.54, 8.05, 6.146], [9.413, 3.357, 7.072], [6.628, 6.688, 11.656], [1.446, 7.49, 14.729], [0.295, 0.471, 8.13], [1.143, 1.773, 9.994], [10.304, 8.426, 6.187], [5.501, 7.709, 12.219], [1.853, 0.997, 6.091], [0.992, 9.53, 11.841], [7.479, 6.172, 12.925], [6.931, 0.164, 13.867], [9.069, 6.561, 15.11], [2.418, 0.935, 10.635], [9.912, 2.078, 6.205], [6.963, 6.157, 6.148], [6.869, 3.118, 10.583], [0.903, 4.435, 9.393], [3.625, 4.202, 6.25], [1.872, 6.428, 7.649], [3.593, 7.867, 14.048], [7.546, 8.511, 9.52], [3.406, 10.17, 10.038], [6.045, 4.32, 9.857], [1.922, 0.339, 12.036], [3.558, 1.579, 8.019], [3.666, 2.724, 5.56], [6.923, 1.171, 12.588], [4.948, 10.004, 9.462], [5.497, 9.862, 13.816], [4.324, 0.111, 5.945], [2.386, 6.914, 6.165], [5.187, 4.408, 6.617], [7.48, 7.823, 8.051], [8.969, 6.398, 13.498], [4.714, 9.126, 6.489], [2.556, 3.998, 7.473], [10.131, 9.982, 12.614], [9.451, 3.617, 12.776], [6.669, 2.727, 12.162], [7.275, 0.803, 15.354], [6.7, 4.818, 6.994], [1.29, 4.928, 7.885], [7.847, 3.56, 12.876], [8.786, 9.576, 9.453], [6.22, 4.95, 22.003], [0.97, 7.704, 20.242], [4.603, 5.042, 17.925], [0.962, 4.976, 20.051], [6.001, 7.478, 14.805], [9.576, 1.026, 17.463], [8.082, 3.432, 16.383], [4.474, 7.706, 20.23], [4.473, -0.27, 20.046], [6.221, -0.3, 21.998], [8.032, 9.484, 13.592], [2.718, 4.951, 21.997], [9.723, 8.824, 20.54], [7.968, 0.987, 21.635], [2.705, 4.242, 18.402], [7.969, 6.236, 21.632], [2.882, 2.525, 16.055], [4.434, 1.278, 16.318], [0.995, 3.716, 16.362], [4.47, 0.988, 21.629], [4.469, 2.454, 20.24], [4.395, 0.03, 17.881], [6.234, 3.676, 18.387], [9.72, 7.388, 22.067], [9.9, 5.158, 13.045], [7.977, -0.292, 17.89], [6.218, 7.391, 22.054], [8.019, 4.747, 17.941], [4.47, 6.24, 21.624], [9.795, 9.078, 18.443], [6.218, 2.141, 22.064], [6.358, 0.951, 17.924], [0.966, 2.451, 20.239], [9.717, 4.946, 22.003], [7.976, 7.7, 20.242], [2.742, 8.085, 16.278], [9.715, 3.57, 20.532], [9.717, 2.139, 22.06], [4.45, 3.773, 16.483], [9.793, 3.73, 18.433], [9.892, 7.662, 16.506], [2.717, 3.572, 20.532], [9.454, 6.167, 17.768], [2.723, 7.39, 22.054], [6.087, 7.787, 16.712], [9.723, -0.302, 22.012], [9.903, 2.536, 15.973], [4.098, 6.705, 16.968], [2.718, 2.14, 22.06], [2.723, 8.823, 20.529], [7.976, -0.275, 20.054], [4.471, 4.976, 20.047], [1.798, 8.27, 12.454], [0.968, 0.987, 21.632], [2.724, -0.301, 21.996], [9.528, 7.777, 12.858], [1.277, 6.856, 17.191], [6.504, 6.055, 17.617], [6.203, 2.364, 16.369], [6.22, 3.572, 20.534], [7.966, 2.447, 20.24], [0.967, 6.238, 21.631], [2.526, 1.24, 17.926], [2.563, 9.937, 15.137], [7.967, 4.975, 20.051], [0.87, 5.034, 17.936], [3.396, 2.811, 14.181], [4.578, 9.129, 16.516], [0.966, -0.271, 20.051], [2.583, 9.159, 18.222], [6.227, 8.823, 20.529], [0.886, 0.064, 18.024], [1.059, 1.2, 15.669], [5.758, 2.792, 14.542], [1.388, -0.126, 15.488], [9.943, 2.712, 14.044], [6.238, 8.993, 18.458], [0.572, 9.463, 16.243], [4.684, 2.93, 13.718], [9.186, 9.086, 13.013], [8.024, 8.649, 16.604], [2.221, 7.879, 13.683]]}, "run_times": ["melt and quench of 2 cells with the learned potential PET-MAD, 64 runs (154 atoms): 2,157 to 5,452 s each on 4 vCPUs (AMD EPYC, Intel Xeon).", "r²SCAN relaxation, 128 runs (154 atoms): 102 to 802 s each on 16 vCPUs (AMD EPYC, Intel Xeon).", "HSE06 single point, 4 runs (154 atoms): 323 to 417 s each on 16 vCPUs (AMD EPYC)."]}